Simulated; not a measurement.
{"material": "amorphous Zn₄₆Ga₃₄Hf₂₀ oxide", "family": "amorphous oxide semiconductors", "design": {"base": "Zn", "second": "Ga", "second_percent": 34, "third": "Hf", "third_percent": 20, "fourth": null, "fourth_percent": 0}, "nominal_atomic_percent": {"Ga": 14.35, "Hf": 8.44, "O": 57.81, "Zn": 19.41}, "method": "One cell of this glass, which learned potentials quenched from the melt and DFT then relaxed. One cell's values scatter about the glass's. Springs kept the hot anions from pairing. So fast a quench leaves more disorder than a real glass has, and the composition may really crystallise or unmix. VASP then calculated the cells in r²SCAN+rVV10 at one k-point, without spin. A cell counts as relaxed if no force is over 0.15 eV/Å. A learned potential proposes how the ions follow a strain or a field, and directions in which it slides are pinned. That can leave one cell's modulus a fifth too high. The moduli are Voigt's averages, an upper bound. Neighbours are counted within 1.32 times the cation's usual distance to its three nearest anions, and their means are over the cations. The mean bond length averages each kind of bond's median. The formation energy is from the elements' crystals and molecules, whose runs had their own cutoff and k-meshes, with no correction. The electrons' responses are plain r²SCAN's. The spectrum is of independent electrons on a finer mesh, with the empty bands raised by HSE06's shift. Tauc's line is fitted where α is 30,000 to 200,000 per cm, and no gap is given where it ends well below the cells' lowest transitions. The index is at 633 nm, from ε∞ in a finite field, with that spectrum's dispersion.", "check_against_measurements": {"summary": "Against measurements on dense films and bulk glasses of oxides and oxynitrides, this method's mean error, and its root-mean-square error in a change, were: density 1% low and 5% (45 cases); Young's modulus 18% low and 21% (29 cases); index 1% high and 3% (34 cases); dielectric constant κ 3% low and 37% (76 cases); Tauc gap 13% low and 23% (31 cases, and 1 with no value). Over amorphous materials of all sorts, they were 1% high and 2% for 50 bond lengths, and 1% high and 13% for 53 coordination numbers. No formation energy or thermal conductivity was compared.", "properties": {"density": {"bar": "met", "least_change_taken_as_resolved": "12%"}, "Young's modulus": {"bar": "missed, with an error in a change of 21% (23% among films), against a bar of 11% and 64% for predicting no change", "least_change_taken_as_resolved": "26%"}, "refractive index": {"bar": "missed, with an error in a change of 4.1% among films, against a bar of 3.5% and 19% for predicting no change", "least_change_taken_as_resolved": "7%"}, "dielectric constant κ": {"bar": "missed, with an error in a change of 37% (45% among films), against a bar of 15% and 90% for predicting no change", "least_change_taken_as_resolved": "57%"}, "mean bond length": {"bar": "missed, with an error in a change of 2.7% among films, against a bar of 2% and 22% for predicting no change", "least_change_taken_as_resolved": "4%"}, "mean coordination number": {"bar": "missed, with an error in a change of 13% (15% among films), against a bar of 10% and 69% for predicting no change", "least_change_taken_as_resolved": "17%"}}}, "atoms_in_the_cell": {"Ga": 14, "Hf": 9, "O": 58, "Zn": 19}, "density_g_per_cm3": 6.342, "youngs_modulus_gpa": 116.703, "mean_coordination": 4.714, "mean_bond_length_angstrom": 1.99, "formation_energy_ev_per_atom": -2.288, "bulk_modulus_gpa": 98.878, "shear_modulus_gpa": 44.772, "failures": [], "structure_from_the_learned_potential": {"cubic_cell_side_angstrom": 10.809, "positions_angstrom": {"Ga": [[9.229, 1.288, 9.774], [5.021, 0.545, 1.389], [9.477, 6.793, 10.684], [7.637, 5.648, 2.746], [2.953, 2.681, 6.885], [2.39, 6.764, 3.43], [6.095, 1.26, 9.426], [4.267, 0.623, 4.591], [7.036, 0.061, 5.615], [0.51, 2.468, 4.681], [8.052, 10.456, 2.562], [7.423, 9.481, 10.792], [0.67, 3.768, 10.433], [1.855, 5.443, 5.812]], "Hf": [[4.741, 5.813, 1.027], [1.08, 9.773, 4.732], [9.862, 5.595, 7.793], [0.127, 1.4, 1.623], [3.882, 5.923, 8.512], [8.069, 3.96, 0.361], [1.542, 8.197, 8.157], [8.334, 8.15, 5.198], [4.152, 8.96, 9.876]], "O": [[3.856, 9.974, 0.952], [7.448, 9.77, 4.127], [8.717, 9.128, 1.504], [5.273, 10.373, 5.747], [1.033, 4.984, 0.891], [8.627, 7.198, 7.007], [1.986, 1.653, 7.988], [3.142, 6.814, 1.781], [5.075, 1.361, 3.053], [3.354, 6.367, 4.94], [8.768, 5.266, 9.683], [3.691, 4.907, 10.242], [8.558, 6.39, 4.132], [10.051, 8.867, 4.412], [0.047, 7.902, 0.591], [10.674, 7.042, 8.995], [1.279, 5.315, 3.808], [2.677, 7.335, 9.748], [9.924, 2.861, 0.264], [8.262, 9.869, 6.612], [5.858, 10.153, 9.623], [1.479, 3.478, 5.967], [6.686, 10.61, 1.308], [7.61, 2.134, 10.201], [1.505, 8.315, 3.254], [8.613, 10.336, 9.665], [9.112, 1.173, 2.511], [2.346, 9.792, 9.344], [3.988, 4.042, 2.061], [4.121, 8.156, 7.962], [1.74, 8.899, 6.292], [10.666, 9.471, 8.182], [5.95, 4.362, 4.943], [9.549, 1.684, 7.952], [7.514, 1.766, 5.305], [0.292, 0.765, 5.428], [0.675, 10.461, 2.297], [0.059, 5.882, 6.093], [8.837, 5.736, 1.34], [2.853, 10.492, 4.018], [0.03, 0.533, 10.521], [7.426, 3.753, 2.423], [5.831, 5.923, 8.016], [5.915, 6.25, 2.66], [4.033, 2.162, 5.519], [1.828, 2.354, 0.174], [4.818, 1.677, 10.729], [6.324, 7.44, 5.499], [2.207, 6.276, 7.441], [6.338, 4.854, 0.116], [9.813, 3.438, 4.476], [1.224, 2.417, 2.978], [7.994, 7.839, 9.985], [3.903, 4.134, 7.431], [6.238, 1.939, 7.743], [8.386, 4.444, 7.006], [0.347, 4.209, 8.7], [5.209, 7.369, 10.581]], "Zn": [[5.206, 6.124, 4.503], [0.381, 2.644, 7.627], [6.803, 6.322, 9.58], [8.294, 2.565, 3.737], [2.01, 4.117, 2.387], [10.421, 8.661, 2.378], [8.763, 8.729, 8.266], [5.367, 3.34, 3.334], [5.482, 3.259, 6.468], [1.657, 6.716, 0.408], [10.15, 5.313, 4.384], [10.028, 0.031, 6.949], [1.896, 0.797, 9.687], [10.514, 9.467, 10.23], [7.018, 5.731, 6.522], [5.046, 8.566, 6.411], [3.657, 3.153, 0.207], [7.998, 2.595, 7.046], [2.513, 9.694, 2.206]]}}, "structure_relaxed_by_dft": {"cubic_cell_side_angstrom": 10.756, "positions_angstrom": {"Ga": [[9.208, 1.29, 9.74], [4.978, 0.536, 1.333], [9.473, 6.743, 10.649], [7.614, 5.667, 2.749], [3.062, 2.684, 6.858], [2.354, 6.738, 3.398], [6.124, 1.113, 9.333], [4.228, 0.623, 4.504], [6.846, 0.221, 5.892], [0.541, 2.473, 4.681], [7.933, 10.451, 2.668], [7.429, 9.392, 0.093], [0.668, 3.767, 10.379], [1.849, 5.408, 5.765]], "Hf": [[4.705, 5.76, 1.004], [1.059, 9.729, 4.698], [9.777, 5.583, 7.759], [0.125, 1.405, 1.617], [3.932, 5.874, 8.481], [8.008, 3.924, 0.369], [1.571, 8.097, 8.074], [8.204, 8.231, 5.216], [4.109, 8.881, 9.828]], "O": [[3.843, 9.872, 0.945], [7.319, 9.897, 4.276], [8.498, 8.977, 1.707], [5.105, 10.349, 5.776], [0.974, 4.987, 0.909], [8.562, 7.204, 6.991], [2.096, 1.62, 7.945], [3.129, 6.813, 1.756], [5.023, 1.381, 2.974], [3.339, 6.387, 4.912], [8.723, 5.216, 9.644], [3.623, 4.85, 10.192], [8.503, 6.431, 4.154], [9.94, 8.916, 4.436], [0.027, 7.921, 0.61], [10.669, 6.957, 8.986], [1.269, 5.269, 3.797], [2.663, 7.259, 9.696], [9.858, 2.838, 0.266], [8.156, 9.88, 6.69], [5.867, 9.983, 9.593], [1.548, 3.461, 5.963], [6.685, 10.663, 1.292], [7.547, 2.138, 10.082], [1.415, 8.255, 3.227], [8.612, 10.274, 9.715], [9.068, 1.181, 2.519], [2.258, 9.693, 9.363], [3.986, 4.022, 2.04], [3.986, 8.134, 7.896], [1.764, 8.795, 6.207], [10.62, 9.356, 8.101], [5.984, 4.433, 4.864], [9.56, 1.662, 7.911], [7.331, 1.891, 5.26], [0.313, 0.769, 5.435], [0.624, 10.398, 2.273], [0.069, 5.89, 6.09], [8.821, 5.682, 1.348], [2.806, 10.444, 3.93], [0.087, 0.556, 10.457], [7.383, 3.755, 2.409], [5.842, 6.013, 7.92], [5.9, 6.282, 2.582], [4.059, 2.21, 5.396], [1.834, 2.365, 0.209], [4.744, 1.577, 10.54], [6.243, 7.473, 5.416], [2.256, 6.15, 7.413], [6.272, 4.785, 0.075], [9.77, 3.438, 4.54], [1.235, 2.399, 2.974], [7.978, 7.778, 9.994], [4.131, 4.028, 7.454], [6.343, 1.579, 7.559], [8.293, 4.438, 6.987], [0.32, 4.163, 8.636], [5.145, 7.246, 10.419]], "Zn": [[5.163, 6.153, 4.404], [0.472, 2.589, 7.591], [6.821, 6.27, 9.503], [8.271, 2.577, 3.727], [2.012, 4.086, 2.348], [10.285, 8.624, 2.398], [8.664, 8.718, 8.286], [5.38, 3.331, 3.299], [5.618, 3.145, 6.294], [1.62, 6.713, 0.408], [10.075, 5.334, 4.387], [9.988, 10.751, 6.921], [1.967, 0.806, 9.662], [10.62, 9.434, 10.12], [6.955, 5.721, 6.388], [4.879, 8.51, 6.31], [3.687, 3.102, 0.168], [8.079, 2.585, 6.987], [2.44, 9.614, 2.142]]}}, "run_times": ["melt and quench on the learned potential PET-MAD-S 1.6 (with VASP's single points, to correct its pressure), 6 runs (97 to 100 atoms): 1,987 to 3,114 s each on 16 vCPUs (AMD EPYC, Intel Xeon).", "r²SCAN+rVV10 relaxation in VASP, 6 runs (97 to 100 atoms): 851 to 3,587 s each on 16 vCPUs (AMD EPYC, Intel Xeon).", "r²SCAN response to a field in VASP, 4 runs (97 to 100 atoms): 908 to 1,948 s each on 16 vCPUs (AMD EPYC, Intel Xeon).", "r²SCAN+rVV10 force constants in VASP, 4 runs (97 to 100 atoms): 1,369 to 1,708 s each on 16 vCPUs (AMD EPYC, Intel Xeon).", "r²SCAN+rVV10 elastic constants in VASP, 6 runs (97 to 100 atoms): 2,129 to 3,684 s each on 16 vCPUs (AMD EPYC, Intel Xeon).", "HSE06 levels in VASP, 4 runs (97 to 100 atoms): 339 to 567 s each on 16 vCPUs (AMD EPYC).", "r²SCAN optical spectrum in VASP, 4 runs (97 to 100 atoms): 1,439 to 3,209 s each on 16 vCPUs (AMD EPYC, Intel Xeon)."]}